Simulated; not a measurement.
{"film": "amorphous SiOₓ with x = 1.75", "guest": "Mo", "charge": "0", "method": "Plane-wave PAW DFT in our DFT code, at Γ, in fixed periodic cells with one added atom of the guest. Many starts were proposed by a learned potential, and r²SCAN found every structure here, with a cutoff of 330 eV, coarse grids and a held total spin. Energies are single points at those structures, with a free spin and the program's search for lower electronic states, in r²SCAN, r²SCAN+rVV10 and PBEsol at 570 eV, and in HSE06 and DD-PBE0 at 510 eV. (The cutoffs are smooth, and the program's warnings quote their upper ends, 10% higher.) Another method may prefer another site, spin or path than r²SCAN's. DD-PBE0 is PBE0 with 1/ε∞ of exact exchange, here 0.43. A full shell with a wide gap was tested for a magnetic state only in r²SCAN. There is no spin–orbit coupling, and no thermal or zero-point term. A cell's highest filled and lowest empty Kohn–Sham levels are given where they lie at the guest, shifted for its images, which can put them outside the gap.", "cells": "The film is modelled by 5 periodic cells, with no surface, which were chosen from 12 for a low energy and a wide gap. Each was built from chosen groups, with no dangling bond, by Wooten, Winer and Weaire's bond switching on our own rough springs, at a chosen 2.2 g/cm³, so its chemistry is assumed, and a deposited film has more defects. The learned potential PET-MAD-S 1.6 then relaxed each, with or without a brief anneal, and kept whichever of 30 or more local disturbances lowered it, and r²SCAN+rVV10 relaxed it to zero stress. This record uses 2 of them.", "check_against_measurements": "This film and charge haven't been checked. In the method's main check, which it missed, singly charged ions' barriers in SiO₂ and As₂Se₃ were about a quarter too low. Six looser comparisons were from 56% too low to 31% too high, and four disputed or doubtful measurements were missed by factors of 2 to 9.", "known_errors": "Cells' barriers scatter by a median 21% of their mean. A missed chain leaves a barrier too high, and a missed site too low. Searched twice as hard from another seed, 11 barriers under 2.8 eV moved by a mean of 7% (37% at worst). Higher ones are usually too high: 11 moved by a mean of 12% (39% at worst), mostly downwards. The RPA, at r²SCAN's structures, differed from 113 full shells' barriers by a mean of 4%, and VASP's r²SCAN from 14 barriers by 1%. In cells four times as large, 9 barriers at charge +1 moved by a mean of 1.4%, and 3 other saddles weren't found again. Real films have rarer and deeper traps, and other defects, than a few small cells do.", "film_alone": {"atoms_in_a_cell": {"Si": 40, "O": 70}, "density_g_per_cm3": 2.28, "r²SCAN_permittivity_at_Γ_as_a_median_of_three_cells": {"static": 4.16, "optical": 2.35}, "gap_at_Γ_eV": {"r²SCAN": 4.88, "r²SCAN+rVV10": 4.83, "PBEsol": 4.38, "HSE06": 5.78, "DD-PBE0": 8.06}}, "definitions": "A cell's barrier is the highest top on the lowest chain of hops found that takes the guest from its lowest site to a site at least 10 Å away, and counts from the lowest site. The search, in r²SCAN, pulled the guest from the low sites in many directions, ran elastic bands between some of them, converged the saddles that mattered, and relaxed to both sides of each. The other methods were run only at the first site and r²SCAN's one or two highest tops, so they can miss their own highest. It's that atom's own barrier, with no field and no other defect. The charge is the whole cell's, and the barrier has no correction for its images. The film's strain energy is that of its atoms as they stand, with the guest taken away, over the untouched film. Its lasting change compares the last site with the first, each emptied and relaxed. Two of the film's atoms count as bonded up to 0.33 Å over their covalent radii's sum, unless both are Si, Ge, B or P and they share two or more N, O or C neighbours. A bond is listed as broken or made only if their distance also changes by over 0.5 Å, and a metal's contacts with metals, Si or Ge aren't listed.", "this_charge's_mean_energy_over_the_stablest_at_mid-gap_eV": {"r²SCAN": 0.0, "HSE06": 0.0}, "mean_barrier_eV": {"r²SCAN": 2.12, "r²SCAN+rVV10": 2.13, "PBEsol": 2.05, "HSE06": 2.17, "DD-PBE0": 2.29}, "methods_spread_percent_of_r²SCAN's": 11, "methods_agree_on_the_cells'_order": true, "rates": {"about": "log₁₀ of the rate a second of such a move, from each method's mean barrier, with an assumed prefactor of 10¹³ a second, no field, and the film and the charge unchanged. An error of 0.2 eV is 1.5 powers of ten at 400 °C.", "100 °C": {"r²SCAN": -15.6, "r²SCAN+rVV10": -15.8, "PBEsol": -14.7, "HSE06": -16.3, "DD-PBE0": -17.9, "r²SCAN's_slowest_and_fastest_cells": [-18.4, -12.8]}, "400 °C": {"r²SCAN": -2.9, "r²SCAN+rVV10": -2.9, "PBEsol": -2.3, "HSE06": -3.2, "DD-PBE0": -4.1, "r²SCAN's_slowest_and_fastest_cells": [-4.4, -1.3]}}, "by_cell": {"cell 1": {"search": "265 pulls and 11 bands met 100 sites and 20 converged saddles, in 7,949 force calls, of which the last 3,835 gained little or nothing.", "barrier_eV": {"r²SCAN": 1.91, "r²SCAN+rVV10": 1.93, "PBEsol": 1.95, "HSE06": 1.99, "DD-PBE0": 2.07}, "r²SCAN": {"lowest_site": {"film's_bonds_changed": {"broken": {"Si–O": 1}}, "neighbours_Å": "O 1.97, O 2.45, Si 2.52, O 2.54", "cell's_moment_μB": 4.0, "guest's_Hirshfeld_moment_μB": 3.46, "highest_filled_level": {"over_the_film's_valence_edge_eV": 1.65, "share_on_the_guest": 0.72}, "lowest_empty_level": {"over_the_film's_valence_edge_eV": 4.06, "share_on_the_guest": 0.6}, "film's_strain_energy_eV": 5.78, "atoms_within_3.6_Å_of_the_guest_xyz": "O -0.41 1.01 -1.64; O 0.93 -0.88 2.09; Si -0.09 -2.08 -1.41; O -1.39 1.90 0.95; Si -1.87 1.54 -2.03; O -0.74 -3.23 -0.41; O -0.77 0.85 3.19; O 2.68 -2.06 0.40; Si -2.02 1.46 2.40; Si 2.39 -1.67 1.92; O 1.44 -2.63 -1.80; Si 0.12 -0.46 3.49; O 3.04 -0.55 -1.76"}, "highest_top": {"distance_from_the_lowest_site_Å": 8.6, "film's_bonds_changed_since_then": {"made": {"Si–O": 1}}, "neighbours_Å": "O 2.29, Si 2.50", "cell's_moment_μB": 4.0, "guest's_Hirshfeld_moment_μB": 3.74, "highest_filled_level": {"over_the_film's_valence_edge_eV": 1.98, "share_on_the_guest": 0.38}, "lowest_empty_level": {"over_the_film's_valence_edge_eV": 3.3, "share_on_the_guest": 0.59}, "film's_strain_energy_eV": 2.5, "atoms_within_3.6_Å_of_the_guest_xyz": "O 0.10 -1.55 -1.68; Si 2.22 0.88 -0.75; O 1.42 0.61 -2.33; O 0.30 -2.04 1.95; O 2.61 0.85 0.99; Si 0.97 -0.79 -2.94; O -0.78 3.25 -0.11; Si -0.45 -3.11 -1.54; O -0.65 -3.48 0.01; O 1.12 2.90 1.79; Si -0.87 -3.12 1.57"}, "hops": [{"top_eV": 1.88, "neighbours_at_the_top_Å": "Si 2.35, O 2.39, O 2.41, O 2.56, O 2.78, Si 3.04", "next_site_eV": 0.75, "neighbours_there_Å": "O 1.95, Si 2.44, O 2.65, O 2.71", "guest_moves_Å": 1.7, "film's_largest_move_Å": 1.0}, {"top_eV": 1.66, "top_is": "the highest point of a pull or a band, as no saddle converged", "neighbours_at_the_top_Å": "O 2.20, O 2.36, Si 2.49, O 2.54, O 2.63", "next_site_eV": 0.75, "neighbours_there_Å": "O 2.14, O 2.25, O 2.70", "guest_moves_Å": 3.8, "film's_largest_move_Å": 1.1, "lesser_sites_passed": 1}, {"top_eV": 1.72, "neighbours_at_the_top_Å": "O 2.23, Si 2.48, O 2.53, Si 3.06", "next_site_eV": 1.55, "neighbours_there_Å": "O 2.18, O 2.40", "guest_moves_Å": 4.0, "film's_largest_move_Å": 0.5, "lesser_sites_passed": 3}, {"top_eV": 1.91, "neighbours_at_the_top_Å": "O 2.22, O 2.49, O 2.66, Si 2.66", "next_site_eV": 1.05, "neighbours_there_Å": "O 2.01, O 2.28, Si 2.44, O 2.50", "guest_moves_Å": 3.1, "film's_largest_move_Å": 1.2, "lesser_sites_passed": 3}, {"top_eV": 1.91, "neighbours_at_the_top_Å": "O 2.29, Si 2.50", "next_site_eV": 1.24, "neighbours_there_Å": "O 2.14, O 2.15, Si 3.19", "guest_moves_Å": 2.6, "film's_largest_move_Å": 1.2}, {"top_eV": 1.58, "neighbours_at_the_top_Å": "O 2.32, O 2.38, Si 2.41, O 2.51, O 2.54", "next_site_eV": 0.53, "neighbours_there_Å": "Si 2.42, Si 2.44, O 2.49, O 2.57", "guest_moves_Å": 1.3, "film's_largest_move_Å": 0.9, "lesser_sites_passed": 1}], "film's_bonds_changed_at_the_end": {"broken": {"Si–Si": 1}, "made": {"Si–O": 1}}, "lasting_change_in_the_film_eV": 0.0}}, "cell 2": {"search": "11 paths that a learned potential proposed, 202 pulls (15 of them drawing together atoms of the film that had lost a bond) and 13 bands met 110 sites and 41 converged saddles, in 10,363 force calls, of which the last 3,960 gained little or nothing.", "barrier_eV": {"r²SCAN": 2.32, "r²SCAN+rVV10": 2.33, "PBEsol": 2.15, "HSE06": 2.35, "DD-PBE0": 2.5}, "r²SCAN": {"lowest_site": {"film's_bonds_changed": {"broken": {"Si–O": 1}}, "neighbours_Å": "O 2.00, O 2.34, Si 2.52, O 2.62", "cell's_moment_μB": 4.0, "guest's_Hirshfeld_moment_μB": 3.53, "highest_filled_level": {"over_the_film's_valence_edge_eV": 1.65, "share_on_the_guest": 0.77}, "lowest_empty_level": {"over_the_film's_valence_edge_eV": 4.1, "share_on_the_guest": 0.65}, "film's_strain_energy_eV": 5.03, "atoms_within_3.6_Å_of_the_guest_xyz": "O -0.53 -0.15 1.92; O 0.82 -0.32 -2.17; Si -0.87 2.33 0.43; O 0.60 -2.41 -0.84; Si 1.54 -1.79 -2.02; O -2.35 1.93 1.03; Si 0.40 -0.05 3.20; O 1.98 0.00 2.80; O 3.46 -0.38 0.65; Si 0.98 0.93 -3.29"}, "highest_top": {"distance_from_the_lowest_site_Å": 5.6, "film's_bonds_changed_since_then": {"made": {"Si–O": 1}}, "neighbours_Å": "O 2.13, O 2.51", "cell's_moment_μB": 4.0, "guest's_Hirshfeld_moment_μB": 3.71, "highest_filled_level": {"over_the_film's_valence_edge_eV": 3.25, "share_on_the_guest": 0.46}, "lowest_empty_level": {"over_the_film's_valence_edge_eV": 3.86, "share_on_the_guest": 0.6}, "film's_strain_energy_eV": 0.61, "atoms_within_3.6_Å_of_the_guest_xyz": "O -0.81 -1.13 1.61; O 2.23 1.01 0.58; Si -1.98 0.03 1.97; O 0.20 2.42 1.52; O 0.79 -2.92 0.77; Si 2.79 -0.30 1.43; Si 1.76 2.45 1.24; Si -1.35 2.18 2.02; Si 2.27 -2.33 0.46; Si -0.33 -2.69 1.91; O 2.51 -2.04 -1.12; O -3.28 -0.23 1.01; O 2.11 -0.18 2.90"}, "hops": [{"top_eV": 1.79, "neighbours_at_the_top_Å": "O 2.39, Si 2.45, O 2.64, O 2.67, O 2.70, O 2.79", "next_site_eV": 1.0, "neighbours_there_Å": "O 2.00, Si 2.50, O 2.67, O 2.77", "guest_moves_Å": 2.7, "film's_largest_move_Å": 1.2}, {"top_eV": 1.54, "neighbours_at_the_top_Å": "O 1.93, Si 2.43, O 2.79", "next_site_eV": 1.36, "neighbours_there_Å": "O 1.94, O 2.38, Si 2.44, O 2.76", "guest_moves_Å": 2.4, "film's_largest_move_Å": 0.5}, {"top_eV": 2.32, "neighbours_at_the_top_Å": "O 2.13, O 2.51", "next_site_eV": 2.03, "neighbours_there_Å": "O 2.36, O 2.37, Si 2.59, O 2.63", "guest_moves_Å": 2.7, "film's_largest_move_Å": 1.7, "lesser_sites_passed": 1}, {"top_eV": 2.23, "neighbours_at_the_top_Å": "O 2.38, O 2.46, Si 2.69, Si 2.93", "next_site_eV": 1.44, "neighbours_there_Å": "O 1.96, Si 2.43, O 2.45", "guest_moves_Å": 1.1, "film's_largest_move_Å": 0.8}, {"top_eV": 2.22, "neighbours_at_the_top_Å": "O 2.26, O 2.26", "next_site_eV": 0.41, "neighbours_there_Å": "O 2.14, O 2.31", "guest_moves_Å": 5.0, "film's_largest_move_Å": 0.9, "lesser_sites_passed": 4}], "film's_bonds_changed_at_the_end": {"made": {"Si–O": 1}}, "lasting_change_in_the_film_eV": 0.0}}}, "run_times": ["further relaxations at one charge, in r²SCAN at the searches' cutoff, in our DFT code, 2 runs (111 atoms): 162 to 196 s each on one H100.", "a stretch of the search for hops, in r²SCAN at the searches' cutoff, in our DFT code, 3 runs (111 atoms): 713 to 1,618 s each on one H100.", "single points in r²SCAN, with the search for lower states, in our DFT code, 6 runs (110 to 111 atoms): 202 to 517 s each on 8 vCPUs (AMD EPYC 9755).", "single points in r²SCAN, then r²SCAN+rVV10, then PBEsol, with the search for lower states, in our DFT code, 6 runs (111 atoms): 175 to 248 s each on 8 vCPUs (AMD EPYC 9755).", "single points in HSE06, then DD-PBE0, with the search for lower states, in our DFT code, 6 runs (111 atoms): 25 to 39 s each on one H100.", "relaxations of the film with the guest taken out, in r²SCAN at the searches' cutoff, in our DFT code, 2 runs (110 atoms): 208 to 235 s each on 4 vCPUs (AMD EPYC 9755).", "searches for saddles and their ends with a learned potential, and not DFT, 2 runs (111 atoms): 292 to 367 s each on one shared H100.", "saddles from proposed paths, in r²SCAN at the searches' cutoff, in our DFT code (111 atoms): 408 s on one H100."]}